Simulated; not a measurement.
{"formula": "Ba2SmMoO6", "space_group": "P-1", "property": "magnetic ground state among collinear orders", "method": {"name": "r²SCAN+U (U = 2.7 eV on Mo)", "program": "our DFT code", "known_error": "On oxides and halides with a U in our tests, it told rightly whether a magnet has a net moment or is an antiferromagnet in 158 of 184, missed measured ordered moments by 0.3 μB on average, and gave an order to 10 of 11 that really have none. Its competing phases and elements may have used one too. Put on one zero, their energies agreed within 0.13 meV per atom in nine of ten, but about one magnetic run in fifty ended in another state."}, "notes": ["The moments are spins alone, and a site's is that within a sphere whose radius is about 0.4 of its atom's shortest bond. That holds only a third to three quarters of a 4d or 5d ion's spin.", "Sm is calculated as trivalent, with its 4f electrons held in the core, so their moment and levels are left out. Its PAW file is pslibrary's, regenerated with an added f projector that was set by agreement with VASP.", "Sm's empty 4f level may really lie below the conduction band, and narrow the gap.", "The gap in r²SCAN+U may be too narrow, but a U on Mo or W can also open a gap in a crystal that is really a metal.", "A U can give moments to a compound with one d electron that really has none, as it does the metal SrVO₃, and VO₂, whose ions really pair.", "With a U, an order of the d orbitals can distort a crystal far more than it really does."], "caution": "Some of these results are doubtful; see the notes after them.", "values": {"magnetic_order_without_4f_moments": "antiferromagnetic", "kind_of_order_is_decided_in_this_method": true, "net_moment_without_4f_moments_μB_per_formula_unit": 0.0, "site_moments_without_4f_moments_μB": {"Mo": [0.52, -0.52]}, "list_of_orders": [{"order": "the ground state's order (spins opposed in all of the Mo–Mo pairs at 5.96 Å, all at 5.98 Å and none at 6.01 Å)", "energy_meV_per_magnetic_atom": -12.5}, {"order": "spins opposed in none of the Mo–Mo pairs at 5.96 Å, none at 5.98 Å and all at 6.01 Å", "energy_meV_per_magnetic_atom": -11.2}, {"order": "spins opposed in all of the Mo–Mo pairs at 5.96 Å, none at 5.98 Å and half at 6.01 Å", "energy_meV_per_magnetic_atom": -6.4}, {"order": "spins opposed in none of the Mo–Mo pairs at 5.96 Å, all at 5.98 Å and half at 6.01 Å", "energy_meV_per_magnetic_atom": -6.1}, {"order": "parallel spins", "energy_meV_per_magnetic_atom": 0}]}, "structure": {"cell": {"a": 5.965, "b": 5.98, "c": 6.001, "alpha": 119.13, "beta": 119.23, "gamma": 91.11}, "sites": [["Ba", "2i", 0.2486, 0.7458, 0.4959], ["Sm", "1a", 0, 0, 0], ["Mo", "1e", 0.5, 0.5, 0], ["O", "2i", 0.2303, 0.698, 0.0009], ["O", "2i", 0.2744, 0.278, 0.5314], ["O", "2i", 0.3008, 0.2298, 0.9818]], "relaxed_in": "r²SCAN+U (U = 2.7 eV on Mo)", "starting_structure": "a calculated one from the Materials Project"}, "ground_state": {"method": "r²SCAN+U", "program": "our DFT code", "energy_above_hull_meV_per_atom": 0}, "notes_on_the_results": {"notes": ["By their coarse meshes of k-points, the list's energies can be several meV off.", "The crystal's relaxation began in space group I4/m with 10 atoms in the primitive cell, and didn't keep that symmetry.", "Spins are opposed in all of the Mo–Mo pairs at 5.97 Å and in none at 6.00 Å. The spins form alternating (1 −1 0) layers, 4.3 Å apart.", "This is the lowest state found from seven collinear starts. The list's distances and energies, per Mo, are from rougher runs with fewer k-points, on the structure relaxed from parallel spins. With the two compared states relaxed and with the full k-points, this state lies 13.1 meV per Mo below parallel spins. The list leaves out further states, from +1.2 up.", "The electrons with a U may settle in several states, and this is the lowest that a search found in this cell. The orbitals with a U have less symmetry than the starting structure, and the atoms were free to follow."]}}